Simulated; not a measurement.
{"formula": "C10H10Br8N2Sn", "space_group": "P-1", "property": "refractive index and optical absorption", "method": {"name": "r²SCAN+rVV10 by independent particles, moved to HSE06's gap, without excitons, local fields, phonons or spin–orbit coupling", "program": "dft", "known_error": "In our tests on three crystals of molecules or rare-gas atoms the refractive index was 6 to 9% too high, partly because their relaxed cells are denser than the measured ones."}, "notes": ["Local fields, which are strong in a molecule or a molecular ion, would lower the index most along its bonds, and can halve the birefringence.", "The onsets rest on HSE06's gap, which is too narrow in such crystals, and leave out excitons, which lower a real edge and so take back much of that error, or reverse it. In our two tests, that gap lay 0.3 and 0.4 eV above the measured edge of absorption.", "Coordinates of k are in the reciprocal axes of the conventional cell.", "The remaining notes are on the crystal's structure and ground state.", "In a crystal of molecules, the gap in r²SCAN+rVV10 was typically 35 to 45% narrower than by G₀W₀ in our tests."], "caution": "Some of these results are doubtful; see the notes after them.", "structure": {"cell": {"a": 7.287, "b": 8.195, "c": 9.372, "alpha": 72.3, "beta": 67.65, "gamma": 82.19}, "sites": [["N", "2i", 0.4519, 0.6533, 0.2762], ["H", "2i", 0.126, 0.3813, 0.5791], ["H", "2i", 0.2743, 0.2004, 0.3894], ["H", "2i", 0.3438, 0.3817, 0.9363], ["H", "2i", 0.4559, 0.682, 0.8729], ["H", "2i", 0.5044, 0.7741, 0.2479], ["Sn", "1a", 0, 0, 0], ["C", "2i", 0.2388, 0.4299, 0.4623], ["C", "2i", 0.3058, 0.5942, 0.418], ["C", "2i", 0.3235, 0.3302, 0.3561], ["C", "2i", 0.463, 0.4418, 0.8277], ["C", "2i", 0.4727, 0.3951, 0.2095], ["Br", "2i", 0.0598, 0.669, 0.0976], ["Br", "2i", 0.2051, 0.7396, 0.551], ["Br", "2i", 0.2228, 0.0559, 0.142], ["Br", "2i", 0.3121, 0.021, 0.7322]], "relaxed_in": "r²SCAN+rVV10", "starting_structure": "a measured one from the Crystallography Open Database"}, "values": {"refractive_index_at_long_wavelengths": 1.9, "electronic_permittivity": 3.6, "refractive_index_at_589_nm": 1.96, "refractive_index_at_589_nm_by_polarisation": {"at 32° from a": 1.81, "at 57° from b": 1.99, "at 35° from b": 2.09}, "birefringence_at_long_wavelengths": 0.252, "birefringence_at_589_nm": 0.281, "abbe_number": 17, "onset_of_direct_absorption_at_1_per_μm_eV": 3.39, "onset_above_band_gap_eV": 0.18, "onset_of_direct_absorption_at_10_per_μm_eV": 3.79, "direct_absorption_at_589_nm_per_μm": 0, "efficiency_of_an_ideal_solar_cell_0.5_μm_thick_by_direct_absorption_percent": 1.8}, "ground_state": {"method": "r²SCAN+rVV10", "program": "dft", "energy_above_hull_meV_per_atom": 182, "magnetic_order": "none"}, "notes_on_the_results": {"notes": ["Every transition is moved up by 0.74 eV, which makes the least direct gap 3.32 eV, as in HSE06. The band gap in HSE06 is 3.21 eV, and without phonons nothing is absorbed between the two.", "The transition across r²SCAN+rVV10's least direct gap, at a point near k = (0.09, 0.25, 0.16), is weak: its Kane energy 2|p|²/m is 0.03 eV, as a mean over polarisations. The first transition at that point whose mean Kane energy is 1 eV or more lies 1.89 eV higher.", "Some polarisation reaches 1 per μm at 3.36 eV, and at 3.71 eV all of them do, a spread of 0.35 eV. The first polarisation lies at 33° from c and the last at 49° from c, 81° apart.", "Up to 10 eV, the mean ε₂, smoothed by 0.1 eV, has 5 peaks, of which the lowest in energy and the most prominent are 1.7 at 3.9 eV, 2.2 at 5.3 eV, 5.2 at 6.3 eV and 4.5 at 8.0 eV.", "Spin–orbit coupling, which is left out, narrows the least direct gap by 0.07 eV, and may move the onsets by as much."]}, "run_times": {"this_property": ["HSE06 single point with band energies (31 atoms, 24 k-points, bands at 5 k-points): 44 s on 32 vCPUs (Intel Xeon).", "r²SCAN+rVV10 single point with independent-particle optics (31 atoms, 45 k-points, 166 bands, k·p interpolation between the k-points): 26 s on 16 vCPUs (AMD EPYC).", "r²SCAN+rVV10 single point with independent-particle optics (31 atoms, 45 k-points, 1 k-point for the optics, 51 empty bands): 15 s on 16 vCPUs (AMD EPYC).", "Together these used 34 vCPU-minutes."]}}